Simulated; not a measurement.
{"formula": "CsRb2Cd2Cl7", "space_group": "I4/mmm", "property": "effective masses", "method": {"name": "r²SCAN+rVV10 without spin–orbit coupling or phonons, as the bare bands' conductivity masses, averaged over each edge's carriers at 300 K", "program": "The DFT code and BoltzTraP2 26.3.1", "known_error": "In our tests against HSE06 with spin–orbit coupling, r²SCAN's mean masses were 8% off for the electrons of 12 semiconductors and 13% off for the holes of nine, which were mostly too light."}, "notes": ["A carrier's mass is the harmonic mean over directions.", "The distance to the next band is the least at one k-point, among the states within 0.1 eV of the edge.", "Coordinates of k are in the reciprocal axes of the conventional cell.", "The remaining notes are on the crystal's structure and ground state.", "The gap of a halide in r²SCAN+rVV10 is typically 25 to 35% too narrow, by our tests."], "values": {"electron_mass_mₑ": 0.48, "electron_masses_by_direction_mₑ": {"in the ab plane": 0.36, "along c": 1.5}, "electron_density_of_states_mass_mₑ": 0.53, "effective_density_of_conduction_states_at_300_K_per_cm3": 9.7e+18, "conduction_bottom_at": "Γ", "distance_to_the_next_conduction_band_eV": 1.12, "hole_mass_mₑ": 1.9, "hole_masses_by_direction_mₑ": {"in the ab plane": 1.3, "along c": 22}, "hole_density_of_states_mass_mₑ": 8.9, "effective_density_of_valence_states_at_300_K_per_cm3": 6.6e+20, "valence_top_at": "zone-boundary point k = (0.5, 0.5, 0.5)", "distance_to_the_next_valence_band_eV": 0.0}, "structure": {"cell": {"a": 5.201, "c": 26.413}, "sites": [["Cs", "2a", 0, 0, 0], ["Rb", "4e", 0, 0, 0.1809], ["Cd", "4e", 0, 0, 0.3996], ["Cl", "2b", 0, 0, 0.5], ["Cl", "4e", 0, 0, 0.3026], ["Cl", "8g", 0, 0.5, 0.0972]], "relaxed_in": "r²SCAN+rVV10", "starting_structure": "a calculated one from the Alexandria database"}, "ground_state": {"method": "r²SCAN+rVV10", "program": "dft", "energy_above_hull_meV_per_atom": 7, "magnetic_order": "none"}, "notes_on_the_results": {"notes": ["Two bands meet at the valence top, to within 5 meV."]}, "run_times": {"this_property": ["r²SCAN+rVV10 single point with band energies (12 atoms, 25 k-points, bands at 22 k-points): 21 s on 4 vCPUs (Intel Xeon).", "r²SCAN+rVV10 single point with band energies, 5 runs (12 atoms, 25 k-points): from 8 s (bands at 133 k-points) to 25 s (bands at 251 k-points) on 16 vCPUs, summing to 65 s.", "BoltzTraP2, band interpolation and Boltzmann transport (12 atoms, 9 bands, 509 irreducible k-points): 9 s on 4 vCPUs (Intel Xeon).", "Together these used 19 vCPU-minutes."]}}